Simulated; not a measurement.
{"formula": "Na3Ca3GaP4", "space_group": "P6_3mc", "property": "band gap under pressure", "method": {"name": "r²SCAN, from cells of slightly less and more volume with the shape and atoms relaxed, at 0 K", "program": "dft", "known_error": "In our tests of r²SCAN on nine mostly stiff crystals without moments, the gap's dE/d ln V was on average 1.0 eV from the measured one and its dE/dP 7 meV per GPa, though a soft crystal's error per GPa can be many times that."}, "notes": ["The remaining notes are on the crystal's structure and ground state.", "The gap in r²SCAN is typically 20 to 30% too narrow, by our tests."], "caution": "Some of these results are doubtful; see the notes after them.", "structure": {"cell": {"a": 9.15, "c": 7.017}, "sites": [["Na", "6c", 0.1364, 0.8636, 0], ["Ca", "6c", 0.4757, 0.5243, 0.3272], ["Ga", "2b", "1/3", "2/3", 0.7064], ["P", "2b", "1/3", "2/3", 0.0551], ["P", "6c", 0.1913, 0.8087, 0.5998]], "relaxed_in": "r²SCAN", "starting_structure": "a measured one from the Crystallography Open Database"}, "values": {"gap_slope_with_pressure_meV_per_GPa": -20.4, "gap_slope_with_log_volume_eV": 0.92, "least_direct_gap_slope_with_log_volume_eV": 0.92, "hydrostatic_bulk_modulus_GPa": 45.0}, "ground_state": {"method": "r²SCAN", "program": "dft", "energy_above_hull_meV_per_atom": 0, "band_gap_eV": 1.14, "magnetic_order": "none"}, "notes_on_the_results": {"notes": ["With 2% less and more volume (steps of 0.02 in ln V), and the shape and atoms relaxed, the pressure changes by +0.94 and −0.86 GPa, which is a bulk modulus of 45.0 GPa. Each 1% of volume changes a by 0.34% and c by 0.33%.", "The r²SCAN gap changes by −20 meV when squeezed and by +17 meV when stretched, so dE/d ln V is 0.92 eV and dE/dP is −20.4 meV per GPa.", "The gap stays direct, so the least direct gap has nearly the same slope.", "A slope of under 1 eV in the volume is within the method's error, so even its sign is unsure."]}, "run_times": {"this_property": ["r²SCAN relaxation in a fixed cell, 5 runs (22 atoms, 96 k-points): from 19 s (1 step) to 45 s (4 steps) on 16 vCPUs (AMD EPYC), summing to 2.5 min.", "r²SCAN single point with band energies, 3 runs (22 atoms, 36 k-points): from 13 s (bands at 18 k-points) to 18 s (bands at 28 k-points) on 16 vCPUs (AMD EPYC), summing to 45 s.", "Together these used 51 vCPU-minutes."]}}